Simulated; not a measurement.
{"formula": "Fe4Pd5Pt", "space_group": "P4/mmm", "property": "optical response and colour of a metal", "method": {"name": "r²SCAN", "program": "dft", "known_error": "In our tests on 21 metals, its reflectance near 633 nm missed the measured one by 4 percentage points in the median, but by 19 to 28 in copper, TiN and AuAl₂, and in an earlier test by 38 in VN."}, "notes": ["The spectrum is that of independent particles, without local fields or spin–orbit coupling. The free electrons' damping isn't calculated, but taken as 0.1 eV. The transitions between bands are smeared by 0.1 eV, and their lifetimes, which would smooth peaks and dips, are left out.", "A reflectance is a flat surface's at normal incidence, and the colour is that of its mirror reflection in daylight. They and ε are means over polarisations. The film is free-standing and has that mean ε, and the sunlight is AM1.5G. The sphere is far smaller than the wavelength, and a value for a range is a mean over photon energy.", "These are the figures of the magnetic order that is given, and can change much with that order. The plasma energy and colour can be far off if the moments are false.", "The lowest plasmon is taken as the first energy at which ε₁ rises through zero with an ε₂ under 2, or under 5 if that zero is sharp.", "The remaining notes are on the crystal's structure and ground state.", "r²SCAN puts the magnetic metals Cr, Fe and Co too low in energy beside many of their compounds, so one that has been made can seem unstable, most of all where that element is among its competing phases.", "r²SCAN can give a metal moments that are too large, or that the real one lacks, and can choose the wrong order."], "caution": "The crystal's structure or ground state is in some doubt; see the notes after the results.", "structure": {"cell": {"a": 2.716, "c": 18.972}, "sites": [["Fe", "2g", 0, 0, 0.0983], ["Fe", "2g", 0, 0, 0.2948], ["Pd", "1c", 0.5, 0.5, 0], ["Pd", "2h", 0.5, 0.5, 0.1964], ["Pd", "2h", 0.5, 0.5, 0.3904], ["Pt", "1b", 0, 0, 0.5]], "relaxed_in": "r²SCAN", "starting_structure": "a calculated one from the Alexandria database"}, "values": {"unscreened_plasma_energy_of_free_electrons_eV": 6.27, "least_unscreened_plasma_energy_over_polarisations_eV": 5.0, "polarisation_of_plasmon_and_onset": "across c", "lowest_plasmon_eV": null, "interband_onset_eV": null, "reflectance_percent": {"450 nm": 60, "550 nm": 63, "633 nm": 66, "650 nm": 66}, "permittivity_at_633_nm": {"ε1": -11, "ε2": 23}, "interband_ε2": {"0.5 eV": 67, "0.75 eV": 34, "1 eV": 30, "1.25 eV": 30, "1.5 eV": 29, "2 eV": 22, "3 eV": 12, "5 eV": 5.7}, "plasmonic_quality_−ε1/ε2_at_633_nm": 0.47, "colour_CIELAB": {"L*": 84, "a*": 1, "b*": 3, "C*": 4}, "sunlight_absorbed_by_an_opaque_piece_percent": 32, "daylight_through_a_10_nm_film_percent": 21, "width_of_hyperbolic_range_eV": 0.0, "absorption_of_a_small_sphere_in_water_um2_per_um3": {"400 to 700 nm": 15, "700 to 1350 nm": 4.2}, "mean_interband_ε2_from_800_to_2500_nm": 34}, "ground_state": {"method": "r²SCAN", "program": "dft", "energy_above_hull_meV_per_atom": 71, "magnetic_order": "ferromagnetic", "kind_of_order_is_decided_in_this_method": false}, "notes_on_the_results": {"notes": ["The free electrons' plasma energy is 6.27 eV (6.8 across c and 5.0 along c). The plasmon is given for light polarised across c, where the crystal conducts best. That polarisation's ε₁ first rises through zero at 7.93 eV, but with an ε₂ of 2.6 that is too damped to count as a plasmon. With such a loss a zero counts only if its width is under a fifth of its energy, and this one's width is 3.79 eV. That polarisation has no plasmon up to 24 eV.", "For light polarised across c, the ε₂ of the transitions between bands is already over 1 at 0.3 eV, the lowest energy that is looked at, so no onset is given.", "At 633 nm, depending on the polarisation, it reflects 67% across c and 63% along c, a contrast of 4 points.", "The absorption of a small sphere of it in water has no strong, clear peak between 0.5 and 5 eV, but rises to 92 μm² per μm³ by 5 eV. The sphere's plasmon needs ε₁ near −3.5 and a small ε₂.", "The remaining notes are on the crystal's structure and ground state.", "The magnetic order is undecided, since the lowest states are too close to rank with confidence."]}, "run_times": {"this_property": ["r²SCAN single point with independent-particle optics (10 atoms, 676 k-points, 338-point k-mesh for the optics, 192 bands, k·p interpolation between the k-points, spin-polarised): 2.6 min on 16 vCPUs (Intel Xeon)."]}}